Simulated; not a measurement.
{"formula": "C3H5ClCu2N4S", "space_group": "C2/c", "property": "band gap", "method": {"name": "HSE06, without phonons or spin–orbit coupling, but for the values that name the coupling", "program": "dft", "known_error": "In our tests on 80 compounds of Cu or Ag, HSE06 missed the measured gap by 0.35 eV on average, and was usually too narrow."}, "notes": ["Coordinates of k are in the reciprocal axes of the conventional cell."], "structure": {"cell": {"a": 11.036, "b": 8.22, "c": 17.183, "beta": 103.38}, "sites": [["Cu", "8f", 0.1373, 0.1174, 0.0045], ["Cu", "8f", 0.1432, 0.2356, 0.8131], ["C", "8f", 0.0857, 0.4178, 0.3812], ["C", "8f", 0.0869, 0.2345, 0.3844], ["C", "8f", 0.1907, 0.0673, 0.6599], ["N", "8f", 0.0121, 0.1712, 0.6539], ["N", "8f", 0.0146, 0.1198, 0.582], ["N", "8f", 0.1258, 0.0502, 0.584], ["N", "8f", 0.1222, 0.1416, 0.7042], ["H", "8f", -0.0087, 0.4665, 0.3654], ["H", "8f", 0.0328, 0.1819, 0.3287], ["H", "8f", 0.0452, 0.1958, 0.4331], ["H", "8f", 0.1342, 0.4737, 0.4374], ["H", "8f", 0.1813, 0.1852, 0.3962], ["S", "8f", 0.1562, 0.4954, 0.3022], ["Cl", "8f", 0.2096, 0.3589, 0.0761]], "relaxed_in": "r²SCAN+rVV10", "starting_structure": "a measured one from the Crystallography Open Database"}, "values": {"band_gap_eV": 3.73, "gap_type": "indirect, but nearly direct", "valence_top_at": "zone-boundary point k = (1, 0, 0)", "conduction_bottom_at": "zone-boundary point k = (0.5, 0.5, 0)", "least_direct_gap_eV": 3.75, "least_direct_gap_at": "zone-boundary point k = (0.5, 0.5, −0.5)", "band_gap_with_spin_orbit_eV": 3.71}, "ground_state": {"method": "r²SCAN+rVV10", "program": "dft", "energy_above_hull_meV_per_atom": 300, "band_gap_eV": 2.34, "magnetic_order": "none"}, "notes_on_the_results": {"notes": ["The gap with spin–orbit coupling is HSE06's, less the 0.02 eV that the coupling takes from the gap in r²SCAN on this structure."]}, "run_times": {"this_property": ["HSE06 single point with band energies (64 atoms, 15 k-points, bands at 5 k-points): 53 s on 32 vCPUs (AMD EPYC).", "r²SCAN single point, 2 runs (64 atoms): 9 s (15 k-points) and 20 s (64 k-points) on 16 vCPUs (AMD EPYC).", "r²SCAN single point with band energies, 2 runs (64 atoms, 15 k-points): 29 s (bands at 58 k-points) and 33 s (bands at 59 k-points) on 16 vCPUs (AMD EPYC).", "r²SCAN+SOC single point with band energies (64 atoms, 15 k-points, with a search for the band edges over many further k-points): 59 s on 16 vCPUs (AMD EPYC).", "Together these used 68 vCPU-minutes.", "Of these, the runs added for a study of the band edges with spin–orbit coupling (methods run: r²SCAN, r²SCAN+SOC) used 40 vCPU-minutes.", "A calculation may also rest on runs that weren't added for it."]}}